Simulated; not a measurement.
{"formula": "MgNiP4O12", "space_group": "C2/c", "property": "effective masses", "method": {"name": "r²SCAN+U without spin–orbit coupling or phonons, as the bare bands' conductivity masses, averaged over each edge's carriers at 300 K", "program": "The DFT code and BoltzTraP2 26.3.1"}, "notes": ["A carrier's mass is the harmonic mean over directions.", "The distance to the next band is the least at one k-point, among the states within 0.1 eV of the edge.", "The moments are held in their order, which a real crystal may have lost at 300 K. Another order, even of nearly the same energy, can halve or double a heavy mass.", "Values are capped at 50 mₑ. A heavier mass is only rough, and the interpolation's noise can make it far too light.", "These masses can depend strongly on the U, and with the same U two codes differed by a quarter in one of our tests. Real carriers in such a crystal may hop as small polarons, which are left out.", "Coordinates of k are in the reciprocal axes of the conventional cell.", "The remaining notes are on the crystal's structure and ground state.", "In our tests on oxides of divalent Mn or Ni, the gap in r²SCAN with a U was mostly too narrow, by up to 1.8 eV.", "r²SCAN+U can choose the wrong magnetic order, or give one to a crystal that really has none."], "caution": "Some of these results are doubtful; see the notes after them.", "structure": {"cell": {"a": 11.687, "b": 8.248, "c": 9.934, "beta": 118.73}, "sites": [["Mg", "4e", 0, 0.554, 0.25], ["Ni", "4c", 0.25, 0.25, 0], ["P", "8f", 0.0093, 0.2382, 0.4774], ["P", "8f", 0.197, 0.0091, 0.6973], ["O", "8f", 0.0293, 0.3811, 0.4035], ["O", "8f", 0.049, 0.2581, 0.9169], ["O", "8f", 0.0745, 0.1064, 0.1507], ["O", "8f", 0.1458, 0.1469, 0.5682], ["O", "8f", 0.2009, 0.4175, 0.8233], ["O", "8f", 0.2341, 0.076, 0.8499]], "relaxed_in": "r²SCAN+U (U = 2.4 eV on Ni)", "starting_structure": "a calculated one from the Materials Project"}, "values": {"electron_mass_mₑ": "over 50", "electron_masses_by_direction_mₑ": {"at 2° from a": "over 50", "along b": "over 50", "at 2° from the normal to the ab plane": "over 50"}, "electron_density_of_states_mass_mₑ": 28, "effective_density_of_conduction_states_at_300_K_per_cm3": 3.8e+21, "conduction_bottom_at": "zone-boundary point k = (1, 0, −0.5)", "distance_to_the_next_conduction_band_of_its_spin_eV": 0.15, "hole_mass_mₑ": 5.2, "hole_masses_by_direction_mₑ": {"along c": 3.0, "along b": 4.3, "normal to the bc plane": "over 50"}, "hole_density_of_states_mass_mₑ": 12, "effective_density_of_valence_states_at_300_K_per_cm3": 1e+21, "valence_top_at": "Γ", "distance_to_the_next_valence_band_of_its_spin_eV": 0.02}, "ground_state": {"method": "r²SCAN+U", "program": "dft", "energy_above_hull_meV_per_atom": 0, "magnetic_order": "antiferromagnetic"}, "notes_on_the_results": {"notes": ["The conduction band comes within 0.02 eV of its bottom at a point near k = (0.72, 0.11, −0.17) too.", "Electrons, whose edge lies at the zone-boundary point k = (1, 0, −0.5): 550 mₑ at 2° from a, 980 along b and 2700 at 2° from the normal to the ab plane, with a harmonic mean of 930. Their band comes within 0.02 eV of that edge at a point near k = (0.72, 0.11, −0.17), where the gap counts as direct. Their density-of-states mass, with all bands and valleys, is 28.3 mₑ. At the edge's own wavevector, the next band of its spin lies 0.17 eV higher. Among the states within 0.1 eV of the edge, that vertical distance falls to about 0.15 eV.", "The valence band comes within 0.02 eV of its top at a point near k = (0.72, 0.11, −0.17) too.", "Holes, whose edge lies at Γ: 3.01 mₑ along c, 4.33 along b and 97 normal to the bc plane, with a harmonic mean of 5.23. Their band comes within 0.02 eV of that edge at a point near k = (0.72, 0.11, −0.17), where the gap counts as direct. Their density-of-states mass, with all bands and valleys, is 11.7 mₑ. At the edge's own wavevector, the next band of its spin lies 0.13 eV lower. Among the states within 0.1 eV of the edge, that vertical distance falls to about 0.02 eV.", "HSE06 puts the conduction bottom at zone-boundary point k = (0.5, 0.5, −0.5), so the electrons' masses may differ from these.", "HSE06 puts the valence top at zone-boundary point k = (0.5, 0.5, −0.5), so the holes' masses may differ from these."], "on_the_method": {"known_error": "We have no test on magnets or on bands as narrow as its electrons' and holes', whose masses depend strongly on the functional and the U, and whose real carriers often hop as small polarons."}}, "run_times": {"this_property": ["r²SCAN+U single point with band energies, 6 runs (36 atoms, 100 k-points, spin-polarised): from 38 s (bands at 1 k-point) to 2.5 min (bands at 320 k-points) on 16 vCPUs (AMD EPYC), summing to 10 min.", "BoltzTraP2, band interpolation and Boltzmann transport (36 atoms, 16 bands, 611 irreducible k-points): 9 s on 4 vCPUs (Intel Xeon).", "Together these used 2.8 vCPU-hours."]}}